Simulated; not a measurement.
{"formula": "K2NdP5O15", "space_group": "Cc", "property": "band gap under pressure", "method": {"name": "r²SCAN, from cells of slightly less and more volume with the shape and atoms relaxed, at 0 K", "program": "our DFT code", "known_error": "In our tests of r²SCAN on nine mostly stiff crystals without moments, the gap's dE/d ln V was on average 1.0 eV from the measured one and its dE/dP 7 meV per GPa, though a soft crystal's error per GPa can be many times that; none of those tests used our PAW files with 4f in the core."}, "notes": ["With 4f held in the core, the band edges are those of the other electrons, and the real crystal may have a 4f level between them.", "The remaining notes are on the crystal's structure and ground state.", "Nd is calculated as trivalent, with its 4f electrons held in the core, so their moment and levels are left out. Its PAW file is pslibrary's, regenerated with an added f projector that was set by agreement with VASP.", "The gap in r²SCAN is usually too narrow, but the 4f levels that are left out, above all Pr's and Tb's, can really lie inside a wide gap, and make the real one narrower still."], "values": {"gap_slope_with_pressure_meV_per_GPa": 68.4, "gap_slope_with_log_volume_eV": -3.55, "least_direct_gap_slope_with_log_volume_eV": -3.11, "hydrostatic_bulk_modulus_GPa": 51.9}, "structure": {"cell": {"a": 8.426, "b": 11.569, "c": 13.31, "beta": 90.7}, "sites": [["K", "4a", 0, 0.1167, 0], ["K", "4a", 0.1748, 0.1946, 0.3039], ["Nd", "4a", 0.1808, 0.4062, 0.8073], ["P", "4a", 0.0149, 0.1056, 0.7319], ["P", "4a", 0.1051, 0.391, 0.5283], ["P", "4a", 0.3604, 0.1269, 0.7154], ["P", "4a", 0.3673, 0.0764, 0.4989], ["P", "4a", 0.3738, 0.3035, 0.0487], ["O", "4a", 0.0168, 0.2276, 0.7676], ["O", "4a", 0.0333, 0.2645, 0.5205], ["O", "4a", 0.1801, 0.4154, 0.4295], ["O", "4a", 0.1942, 0.0584, 0.7239], ["O", "4a", 0.2052, 0.401, 0.6212], ["O", "4a", 0.2042, 0.0495, 0.465], ["O", "4a", 0.2585, 0.2329, 0.1048], ["O", "4a", 0.3239, 0.3648, 0.9557], ["O", "4a", 0.3567, 0.2398, 0.769], ["O", "4a", 0.3679, 0.1571, 0.5982], ["O", "4a", 0.4283, 0.484, 0.2902], ["O", "4a", 0.4467, 0.0372, 0.0424], ["O", "4a", 0.4516, 0.4031, 0.1192], ["O", "4a", 0.474, 0.1368, 0.4271], ["O", "4a", 0.4855, 0.0427, 0.745]], "relaxed_in": "r²SCAN", "starting_structure": "a calculated one from the Materials Project"}, "ground_state": {"method": "r²SCAN", "program": "our DFT code", "energy_above_hull_meV_per_atom": 5, "band_gap_eV": 6.06, "magnetic_order_without_4f_moments": "none"}, "notes_on_the_results": {"notes": ["With 2% less and more volume (steps of 0.02 in ln V), and the shape and atoms relaxed, the pressure changes by +1.07 and −1.00 GPa, which is a bulk modulus of 51.9 GPa. Each 1% of volume changes a by 0.29%, b by 0.43% and c by 0.28%, and the angles too.", "The r²SCAN gap changes by +74 meV when squeezed and by −68 meV when stretched, so dE/d ln V is −3.55 eV and dE/dP is 68.4 meV per GPa.", "The least direct gap changes by +62 meV when squeezed and by −62 meV when stretched, so its dE/d ln V is −3.11 eV and its dE/dP is 59.9 meV per GPa."]}, "run_times": {"this_property": ["Our DFT code, r²SCAN relaxation in a fixed cell, 9 runs (46 atoms, 72 k-points): from 79 s (5 steps) to 2.9 min (9 steps) on 16 vCPUs (AMD EPYC), summing to 18 min.", "Our DFT code, r²SCAN single point with band energies, 3 runs (46 atoms, 18 k-points): from 16 s to 24 s (both of those: bands at 24 k-points) on 16 vCPUs (AMD EPYC), summing to 60 s.", "Together these used 5.1 vCPU-hours."]}}